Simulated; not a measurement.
{"formula": "Mg2TaPd9", "space_group": "P4/mmm", "property": "optical response and colour of a metal", "method": {"name": "r²SCAN", "program": "dft", "known_error": "In our tests on 21 metals, its reflectance near 633 nm missed the measured one by 4 percentage points in the median, but by 19 to 28 in copper, TiN and AuAl₂, and in an earlier test by 38 in VN."}, "notes": ["The spectrum is that of independent particles, without local fields or spin–orbit coupling. The free electrons' damping isn't calculated, but taken as 0.1 eV. The transitions between bands are smeared by 0.1 eV, and their lifetimes, which would smooth peaks and dips, are left out.", "A reflectance is a flat surface's at normal incidence, and the colour is that of its mirror reflection in daylight. They and ε are means over polarisations. The film is free-standing and has that mean ε, and the sunlight is AM1.5G. The sphere is far smaller than the wavelength, and a value for a range is a mean over photon energy.", "The lowest plasmon is taken as the first energy at which ε₁ rises through zero with an ε₂ under 2, or under 5 if that zero is sharp."], "structure": {"cell": {"a": 3.929, "c": 11.831}, "sites": [["Mg", "2g", 0, 0, 0.3362], ["Ta", "1a", 0, 0, 0], ["Pd", "1c", 0.5, 0.5, 0], ["Pd", "2e", 0, 0.5, 0.5], ["Pd", "2h", 0.5, 0.5, 0.3292], ["Pd", "4i", 0, 0.5, 0.1608]], "relaxed_in": "r²SCAN", "starting_structure": "a calculated one from the Alexandria database"}, "values": {"unscreened_plasma_energy_of_free_electrons_eV": 4.04, "least_unscreened_plasma_energy_over_polarisations_eV": 3.1, "polarisation_of_plasmon_and_onset": "across c", "lowest_plasmon_eV": null, "interband_onset_eV": null, "reflectance_percent": {"450 nm": 58, "550 nm": 66, "633 nm": 64, "650 nm": 64}, "permittivity_at_633_nm": {"ε1": -1.5, "ε2": 39}, "interband_ε2": {"0.5 eV": 39, "0.75 eV": 33, "1 eV": 25, "1.25 eV": 21, "1.5 eV": 27, "2 eV": 37, "3 eV": 14, "5 eV": 5.7}, "plasmonic_quality_−ε1/ε2_at_633_nm": 0.04, "colour_CIELAB": {"L*": 85, "a*": -4, "b*": 6, "C*": 7}, "sunlight_absorbed_by_an_opaque_piece_percent": 40, "daylight_through_a_10_nm_film_percent": 14, "width_of_hyperbolic_range_eV": 0.0, "absorption_of_a_small_sphere_in_water_um2_per_um3": {"400 to 700 nm": 13, "700 to 1350 nm": 4.1}, "mean_interband_ε2_from_800_to_2500_nm": 27}, "ground_state": {"method": "r²SCAN", "program": "dft", "energy_above_hull_meV_per_atom": 20, "magnetic_order": "none"}, "notes_on_the_results": {"notes": ["The free electrons' plasma energy is 4.04 eV (4.4 across c and 3.1 along c). The plasmon is given for light polarised across c, where the crystal conducts best. That polarisation's ε₁ first rises through zero at 1.05 eV, but with an ε₂ of 22 that is too damped to count as a plasmon. That polarisation has no plasmon up to 24 eV.", "Up to 8 eV, the mean ε₂ of the transitions between bands has a local peak of 41 at 1.8 eV. For light polarised across c, the ε₂ of the transitions between bands is already over 1 at 0.3 eV, the lowest energy that is looked at, so no onset is given.", "The absorption of a small sphere of it in water has no strong, clear peak between 0.5 and 5 eV, but rises to 93 μm² per μm³ by 5 eV. The sphere's plasmon needs ε₁ near −3.5 and a small ε₂.", "From 0.90 eV to 1.05 eV, ε₁ is negative for one polarisation and positive for another, and that is the widest of several such stretches. But to count as hyperbolic it has to be larger in size than ε₂ in both, and no such range is 0.05 eV wide. Within that stretch it comes nearest at 1.02 eV, where ε is −1.8 + 23i across c and 1.9 + 29i along c."]}, "run_times": {"this_property": ["r²SCAN single point with independent-particle optics (12 atoms, 324 k-points, 162-point k-mesh for the optics, 205 bands, k·p interpolation between the k-points): 2.5 min on 4 vCPUs (AMD EPYC)."]}}